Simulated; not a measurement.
{"formula": "KSn2(PO4)3", "space_group": "R-3", "property": "Seebeck coefficient against doping and temperature", "of": {"carriers": "holes"}, "method": {"name": "Boltzmann equation at a constant relaxation time, on r²SCAN's bands with spin–orbit coupling", "program": "The DFT code and BoltzTraP2 26.3.1", "known_error": "In our only tests with gaps over 1 eV in r²SCAN, on three oxides and TiCoSb, whose gaps reach 2.2 eV, it fell short of all 14 measured coefficients, typically by a third."}, "notes": ["BoltzTraP2 interpolated the bands from 48 k-points that symmetry leaves distinct, and misses further points near the edges by about 2 meV.", "Each mass is that of one parabolic band with as many holes and the same conductivity or Seebeck coefficient.", "The values without an axis are for grains of all orientations side by side.", "While one sign of carrier conducts, the coefficient depends on how the relaxation time changes with energy, and not on its length. The second set of values has scattering in proportion to the density of states, which in doped crystals missed measurements by more, nearly always falling short, and sometimes had the wrong sign.", "Doping only moves the Fermi level in the static crystal's bands, which is crude at 10²¹ per cm³. Phonon drag and polarons are left out, and whether the crystal can be so doped or so heated isn't calculated.", "The remaining notes are on the crystal's structure and ground state.", "The gap in r²SCAN is typically 20 to 30% too narrow, by our tests."], "caution": "Some of these results are doubtful; see the notes after them.", "values": {"net_doping_per_cm3": [1e+18, 1e+19, 1e+20, 1e+21], "seebeck_coefficient_microvolt_per_K": {"300 K": [780, 581, 383, 182], "600 K": [829, 631, 432, 233], "900 K": [872, 674, 476, 279]}, "seebeck_coefficient_with_scattering_by_density_of_states_microvolt_per_K": {"300 K": [786, 588, 390, 197], "600 K": [836, 638, 439, 240], "900 K": [871, 672, 474, 276]}, "seebeck_coefficient_by_axis_microvolt_per_K": {"a": {"300 K": [772, 573, 375, 174], "600 K": [822, 624, 426, 227], "900 K": [866, 668, 469, 272]}, "c": {"300 K": [790, 592, 393, 192], "600 K": [837, 638, 440, 241], "900 K": [879, 681, 483, 286]}}, "conductivity_over_relaxation_time_1e18_per_ohm_m_s": {"300 K": [0.0013, 0.013, 0.13, 1.2], "600 K": [0.00082, 0.0082, 0.081, 0.76], "900 K": [0.00062, 0.0062, 0.062, 0.59]}, "conductivity_over_relaxation_time_by_axis_1e18_per_ohm_m_s": {"a": {"300 K": [0.0012, 0.012, 0.11, 1.0], "600 K": [0.00067, 0.0067, 0.066, 0.62], "900 K": [0.00049, 0.0049, 0.049, 0.47]}, "c": {"300 K": [0.0017, 0.017, 0.17, 1.6], "600 K": [0.0011, 0.011, 0.11, 1.0], "900 K": [0.00088, 0.0088, 0.088, 0.85]}}, "fermi_level_below_the_valence_band_top_eV": {"300 K": [-0.2, -0.14, -0.08, -0.01], "600 K": [-0.43, -0.31, -0.19, -0.07], "900 K": [-0.68, -0.5, -0.32, -0.14]}, "conductivity_mass_in_electron_masses": {"300 K": [21, 21, 21, 24], "600 K": [34, 34, 35, 37], "900 K": [45, 45, 45, 47]}, "seebeck_mass_in_electron_masses": {"300 K": [9.2, 9.2, 9.1, 8.2], "600 K": [6.7, 6.7, 6.7, 6.4], "900 K": [6.3, 6.3, 6.3, 6.2]}, "highest_power_factor_over_relaxation_time_1e10_W_per_m_K2_s": {"300 K": 4.0, "600 K": 4.1, "900 K": 4.6}, "doping_at_that_power_factor_per_cm3": {"300 K": 8e+20, "600 K": 1e+21, "900 K": 1e+21}, "seebeck_coefficient_at_that_power_factor_microvolt_per_K": {"300 K": 199, "600 K": 233, "900 K": 279}, "gap_of_these_bands_eV": 4.63}, "structure": {"cell": {"a": 8.362, "c": 23.667}, "sites": [["K", "3a", 0, 0, 0], ["K", "3b", 0, 0, 0.5], ["Sn", "6c", 0, 0, 0.1478], ["Sn", "6c", 0, 0, 0.3462], ["P", "18f", 0.0002, 0.29, 0.2505], ["O", "18f", 0.0261, 0.2134, 0.1947], ["O", "18f", 0.032, 0.8298, 0.0926], ["O", "18f", 0.0762, 0.8582, 0.3995], ["O", "18f", 0.085, 0.8556, 0.7025]], "relaxed_in": "r²SCAN", "starting_structure": "a measured one from the Crystallography Open Database"}, "ground_state": {"method": "r²SCAN", "program": "dft", "energy_above_hull_meV_per_atom": 0, "magnetic_order": "none"}, "notes_on_the_results": {"notes": ["The holes are so heavy that they may hop rather than move in bands, which the calculation assumes.", "The bands have a gap of 4.63 eV, against a gap of 4.63 eV without spin–orbit coupling.", "Within 0.3 eV of their top, the valence bands have maxima at the zone-boundary point k = (0, 0.5, 1) (one valley), at Γ (one valley, 0.03 eV lower), at Γ (one valley, shared by 2 bands, 0.12 eV lower), at the zone-boundary point k = (0, 0, 1.5) (one valley, shared by 2 bands, 0.19 eV lower) and further off at other points. Here k is in the reciprocal axes of the conventional cell. Valleys with a barrier of under 15 meV between them count as one.", "The highest power factor is sought among the dopings of 10¹⁷ to 10²¹ per cm³ that give the coefficient the carriers' own sign, and leave the Fermi level within 0.5 eV of the gap. At 600 and 900 K it is still rising at one of those limits."]}, "run_times": {"this_property": ["r²SCAN+SOC single point with band energies, 3 runs (36 atoms, 25 k-points): from 18 s (bands at 3 k-points) to 45 s (bands at 18 k-points) on 16 vCPUs, summing to 98 s.", "BoltzTraP2, band interpolation and Boltzmann transport (36 atoms, 20 bands, 48 irreducible k-points): 3 s on 4 vCPUs (AMD EPYC).", "BoltzTraP2, band interpolation and search for valleys (36 atoms, 20 bands, 48 irreducible k-points): 2 s on 4 vCPUs (AMD EPYC).", "Together these used 26 vCPU-minutes."]}}